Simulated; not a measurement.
{"formula": "LaRhGa4", "space_group": "Pmma", "property": "optical response and colour of a metal", "method": {"name": "r²SCAN", "program": "dft", "known_error": "In our tests on 21 metals, its reflectance near 633 nm missed the measured one by 4 percentage points in the median, but by 19 to 28 in copper, TiN and AuAl₂, and in an earlier test by 38 in VN."}, "notes": ["The spectrum is that of independent particles, without local fields or spin–orbit coupling. The free electrons' damping isn't calculated, but taken as 0.1 eV. The transitions between bands are smeared by 0.1 eV, and their lifetimes, which would smooth peaks and dips, are left out.", "A reflectance is a flat surface's at normal incidence, and the colour is that of its mirror reflection in daylight. They and ε are means over polarisations. The film is free-standing and has that mean ε, and the sunlight is AM1.5G. The sphere is far smaller than the wavelength, and a value for a range is a mean over photon energy.", "r²SCAN misplaces the f levels of La, so the transitions from or to them are unreliable.", "The lowest plasmon is taken as the first energy at which ε₁ rises through zero with an ε₂ under 2, or under 5 if that zero is sharp. The strongest peak of energy loss can lie far higher. Over 8 eV ε₁ often grazes zero, so the plasmon can be many eV wide, and another zero could have counted. Its energy hasn't been tested against measurement."], "structure": {"cell": {"a": 7.673, "b": 4.174, "c": 7.085}, "sites": [["La", "2e", 0.25, 0, 0.3736], ["Rh", "2e", 0.25, 0, 0.8052], ["Ga", "2a", 0, 0, 0], ["Ga", "2f", 0.25, 0.5, 0.0457], ["Ga", "4j", 0.065, 0.5, 0.6932]], "relaxed_in": "r²SCAN", "starting_structure": "a calculated one from the Alexandria database"}, "values": {"unscreened_plasma_energy_of_free_electrons_eV": 2.56, "least_unscreened_plasma_energy_over_polarisations_eV": 2.27, "polarisation_of_plasmon_and_onset": "along c", "lowest_plasmon_eV": 14.05, "interband_onset_eV": null, "reflectance_percent": {"450 nm": 56, "550 nm": 63, "633 nm": 61, "650 nm": 61}, "permittivity_at_633_nm": {"ε1": 3.4, "ε2": 35}, "interband_ε2": {"0.5 eV": 18, "0.75 eV": 22, "1 eV": 32, "1.25 eV": 39, "1.5 eV": 39, "2 eV": 35, "3 eV": 15, "5 eV": 9.0}, "colour_CIELAB": {"L*": 83, "a*": -2, "b*": 5, "C*": 5}, "sunlight_absorbed_by_an_opaque_piece_percent": 41, "daylight_through_a_10_nm_film_percent": 14, "width_of_hyperbolic_range_eV": 0.0, "absorption_of_a_small_sphere_in_water_um2_per_um3": {"400 to 700 nm": 12, "700 to 1350 nm": 2.8}, "mean_interband_ε2_from_800_to_2500_nm": 31}, "ground_state": {"method": "r²SCAN", "program": "dft", "energy_above_hull_meV_per_atom": 60, "magnetic_order": "none"}, "notes_on_the_results": {"notes": ["The free electrons' plasma energy is 2.56 eV (2.3 along a, 2.6 along b and 2.8 along c). The plasmon is given for light polarised along c, where the crystal conducts best. That polarisation's ε₁ first rises through zero at 0.46 eV, but with an ε₂ of 30 that is too damped to count as a plasmon. The lowest zero that is sharp, or has little loss, is the plasmon at 14.05 eV.", "Up to 8 eV, the mean ε₂ of the transitions between bands has a local peak of 38 at 1.4 eV. For light polarised along c, the ε₂ of the transitions between bands is already over 1 at 0.3 eV, the lowest energy that is looked at, so no onset is given. A clear window, in which it stays under 1 just above the plasmon, is looked for only where the plasmon lies under 5 eV.", "At 633 nm, by axis, ε is −1.3 + 37i along a, 7.1 + 30i along b and 4.4 + 39i along c. Depending on the polarisation, it reflects 64% along a, 57% along b and 62% along c, a contrast of 7 points.", "The absorption of a small sphere of it in water has no strong, clear peak between 0.5 and 5 eV, but rises to 59 μm² per μm³ by 5 eV. The sphere's plasmon needs ε₁ near −3.5 and a small ε₂.", "From 2.52 eV to 3.19 eV, ε₁ is negative for one polarisation and positive for another, and that is the widest of several such stretches. But to count as hyperbolic it has to be larger in size than ε₂ in both, and no such range is 0.05 eV wide. Within that stretch it comes nearest at 2.76 eV, where ε is −3.9 + 17i along a, 2.2 + 18i along b and −7.9 + 16i along c.", "The remaining notes are on the crystal's structure and ground state.", "Another structure of this formula, one from Alexandria in space group Cmcm, lies 16 meV per atom below the crystal."]}, "run_times": {"this_property": ["r²SCAN single point with independent-particle optics (12 atoms, 270 k-points, 135-point k-mesh for the optics, 182 bands, k·p interpolation between the k-points): 3.3 min on 4 vCPUs (Intel Xeon)."]}}